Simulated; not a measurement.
{"formula": "Zn3Ga6Sn", "space_group": "Cmc2_1", "property": "Mössbauer parameters", "of": {"nucleus": "119Sn"}, "method": {"name": "r²SCAN", "program": "dft", "known_error": "In our tests its isomer shifts missed 27 measured ones by 0.12 mm/s on average, and its splittings were typically a quarter off, and too large for tin(II)."}, "notes": ["The parameters are for atoms at rest. Velocities are for the γ ray of 23.87 keV. The splitting has the sign of eQVzz, for the excited level's tabulated quadrupole moment Q of −132 mb (Stone, IAEA, INDC(NDS)-0833, 2021).", "The isomer shift is against CaSnO₃ or SnO₂, from the density at the nucleus by a straight line that is fitted to the measured shifts of 27 sites. How well it ranks similar crystals hasn't been tested.", "Spin–orbit coupling is left out, which can move the gradients at and beside Sn. In our tests it moved some heavy elements' by next to nothing, and Bi's in Bi₂Se₃ by over half.", "The remaining notes are on the crystal's structure and ground state.", "r²SCAN puts grey tin, the reference for Sn, about 0.1 eV per atom too far below white tin, the metal (against the real difference in Mehl et al., arXiv:2010.07168). So a metal's formation energy can be about 0.1 eV too high for each Sn atom, as our fit to measured intermetallics also finds, with a wide scatter. That changes its energy above the hull only where elemental Sn is a competing phase."], "caution": "The crystal's structure or ground state is in some doubt; see the notes after the results.", "structure": {"cell": {"a": 7.666, "b": 12.21, "c": 8.002}, "sites": [["Zn", "4a", 0, -0.0101, 0], ["Zn", "8b", 0.1813, 0.407, 0.0532], ["Ga", "4a", 0, 0.2145, 0.0438], ["Ga", "4a", 0, 0.4707, 0.3294], ["Ga", "8b", 0.1895, 0.0623, 0.2448], ["Ga", "8b", 0.2397, 0.2282, 0.8014], ["Sn", "4a", 0, 0.2866, 0.5528]], "relaxed_in": "r²SCAN", "starting_structure": "a calculated one from the Alexandria database"}, "values": {"sites": {"Sn": {"isomer_shift_mm_per_s": 2.53, "quadrupole_splitting_mm_per_s": 0.98, "Vzz_1e21_V_per_m2": -10.8, "asymmetry": 0.75, "Vzz_axis": "at 41° to its shortest bond (to Ga)"}}}, "ground_state": {"method": "r²SCAN", "program": "dft", "energy_above_hull_meV_per_atom": 112, "magnetic_order": "none"}, "notes_on_the_results": {"notes": ["By Löwdin's projections, Sn's valence shell holds 1.42 s and 2.38 p electrons, of which the p orbital along the axis of Vzz holds 0.84 electrons, and the two across it 0.77 each on average. These counts move charge from anions to cations, so they compare only between sites with like neighbours, and to about 0.03 electron. In our tests an imbalance of under 0.2 electron followed the gradient poorly. In a few test crystals an s electron was worth about +3.6 mm/s of shift, and a p electron −0.4.", "The remaining notes are on the crystal's structure and ground state.", "The crystal's relaxation moved far from the starting structure."]}, "run_times": {"this_property": ["r²SCAN single point with electric field gradients, 2 runs (20 atoms): 53 s (240 k-points) and 88 s (576 k-points) on 16 vCPUs (Intel Xeon).", "r²SCAN single point (20 atoms, 240 k-points): 28 s on 16 vCPUs (AMD EPYC).", "Together these used 45 vCPU-minutes."]}}